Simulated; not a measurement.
{"formula": "AgCu2PS4", "space_group": "I-42m", "property": "point defect", "of": {"defect": "interstitial Ag"}, "method": {"name": "r²SCAN supercell at one k-point, searched from several starting structures in PBEsol, corrected for its size, and set against HSE06's band edges", "program": "VASP 6.6.1, with our DFT code for the band edges and the permittivity, and pydefect 0.10.1 for the correction"}, "notes": ["Charges from +3 to −1 were calculated, in a supercell of 48 atoms whose images lie 10.0 Å apart. There, at one mean-value k-point, away from Γ, VASP relaxed ten defect structures with PBEsol, and then, with r²SCAN, the best at each charge that the defect held. A relaxation stops, often at its first step in the second functional, once it is predicted to gain under 4 meV more in the first or 8 meV in the second, and that gain is counted. One that runs out of steps may have up to 50 meV left. The size correction (after Kumagai and Oba) uses a static permittivity of 9.8 to 10.0 by axis.", "Where Ag has a partly filled d or f shell, its levels are less sure, since r²SCAN misplaces such a shell.", "The remaining notes are on the crystal's structure and ground state.", "r²SCAN puts Cu's and Ag's filled d levels too high, so such a compound's gap is typically 0.6 to 1.1 eV too narrow, and can close."], "caution": "Some of these results are doubtful; see the notes after them.", "structure": {"cell": {"a": 5.503, "c": 9.73}, "sites": [["Ag", "2a", 0, 0, 0], ["Cu", "4d", 0, 0.5, 0.25], ["P", "2b", 0, 0, 0.5], ["S", "8i", 0.2139, 0.2139, 0.3722]], "relaxed_in": "r²SCAN", "starting_structure": "a calculated one from the Alexandria database"}, "values": {"host_band_gap_eV": 2.53, "stable_charges": [1, -1], "further_charges_may_be_stable": true, "transition_levels": [{"charges": "+1/-1", "above_valence_band_eV": 1.82, "below_conduction_band_eV": 0.71}], "formation_energy_with_fermi_level_at_valence_band_top_eV": {"+1": 0.7, "0": 2.57, "-1": 4.36}, "formation_energy_with_fermi_level_in_mid_gap_eV": 1.97, "growth_for_these_energies": {"favours_the_defect": "most", "chemical_potentials_from_elements_at_0_K_eV": {"Ag": 0.0}, "in_equilibrium_with": ["elemental Ag"]}, "opposite_growth": {"chemical_potentials_from_elements_at_0_K_eV": {"Ag": -0.42}, "in_equilibrium_with": ["solid Ag₃PS₄ from the Materials Project", "solid Cu₃PS₄ from the Materials Project", "solid Cu₂PS₄ from Alexandria"], "adds_to_formation_energy_eV": 0.42}, "capture_of_a_carrier": {"charge_before": -1, "captures": "hole", "zero_phonon_line_eV": 1.79, "relaxation_energy_eV": 0.28, "mean_phonon_energy_meV": 22, "huang_rhys_factor": null, "classical_barrier_to_nonradiative_capture_eV": 2.06, "emission_peak_if_radiative_eV": 1.51, "emission_width_at_300_K_eV": 0.29}}, "ground_state": {"method": "r²SCAN", "program": "our DFT code", "energy_above_hull_meV_per_atom": 0, "magnetic_order": "none"}, "notes_on_the_results": {"notes": ["Aligned by the mean electrostatic potential, HSE06's valence-band top lies 0.70 eV below r²SCAN's, and its conduction-band bottom 0.19 eV above r²SCAN's, whose gap is 1.64 eV with the supercell's settings. Unless it is said below, a deep level stays put while those edges move, so its depth changes by that edge's shift.", "The level (+1/−1) takes more than one electron at once, but there the charge 0 lies 0.04 eV higher, so near that a negative U isn't shown.", "At a charge of +1, it has 4 S at 2.40 to 2.81 Å, 1 Ag at 2.64 Å and 2 Cu at 2.82 to 2.90 Å, and one Ag atom has moved 1.4 Å away from it. At a charge of −1, it has 3 S at 2.44 to 2.97 Å, 1 P at 2.51 Å, 1 Ag at 2.67 Å and 2 Cu at 2.69 to 2.74 Å, and one Ag atom has moved 1.4 Å off its site.", "At a charge of −1 the defect can capture a hole from the valence-band top, which frees 1.79 eV. The atoms then move, by 7.5 amu^½ Å in mass-weighted distance, and give 0.28 eV to phonons, so the emission peaks at 1.51 eV. Of that relaxation, 0.04 eV is the correction for the cell's size, mostly for the ions' polarisation beyond it. The motion and its forces are only those within the cell. By the forces that set off that motion, the phonons' mean energy is 22 meV, and so the Huang–Rhys factor is 12. That makes the band 0.18 eV wide at half its height in the cold, and 0.29 eV at 300 K. The two states' parabolas cross 2.1 eV up, which is the classical barrier to capture without light. Any error in HSE06's gap passes into these energies. This capture is at the level (0/−1), 1.79 eV above the valence-band top and 0.75 eV below the conduction-band bottom. That isn't among the levels above, since the state at a charge of 0 misses being stable by 0.04 eV where it comes nearest. In that state, with one unpaired electron and 49% of the atoms' spin on one S and one P, it has 2 S at 2.36 to 2.43 Å, 2 Cu at 2.65 to 2.76 Å, 1 Ag at 2.68 Å and 1 P at 2.68 Å, and one Ag atom has moved 1.2 Å away from it. Stiff modes rule the phonons' mean energy, and far softer ones the atoms' motion, so that Huang–Rhys factor can't be trusted. This isn't the light of a transition within Ag's own d or f shells, which wasn't calculated. In our tests in GaN, this method's emission peaks were 0.15 to 0.9 eV too low.", "Each charge's spin was chosen at a k-point that splits degenerate levels, and in PBEsol unless another came close there, so a higher one may be the true one. Only its likeliest places were calculated, so a lower one may have been missed. Only the nearest neighbours are listed, so longer bonds may be left out. HSE06 often makes so wide a gap too narrow, by a few tenths of an eV or, in the widest, by over 2 eV, so levels may lie further from one edge or both than is given, and one just inside the true gap may be missed. The edges' error also passes into the formation energies of charged states, and of those with a shallow or localised carrier.", "Another form of this crystal is 2 meV per atom lower, so this one may be unstable to a distortion that this supercell can't hold."], "on_the_method": {"known_error": "This sort of defect wasn't checked systematically, but donors' levels deeper than 0.1 eV were 0.4 eV from measured ones on average, and anion vacancies' 0.6 eV; formation energies were 0.5 eV off for Schottky and Frenkel pairs, nearly all in halides, and a like calculation of neutral oxygen vacancies was 0.8 eV off."}}, "run_times": {"this_property": ["Our DFT code, r²SCAN single point (8 atoms, 75 k-points): 4 s on 4 vCPUs (AMD EPYC).", "Our DFT code, HSE06 single point with band energies (8 atoms, 75 k-points, bands at 3 k-points): 39 s on 16 vCPUs (AMD EPYC).", "Our DFT code, r²SCAN single point with band energies (8 atoms, 147 k-points, bands at 4 k-points): 10 s on 4 vCPUs (AMD EPYC).", "Our DFT code, r²SCAN DFPT Γ-point phonons, permittivity and Born charges with their ground state (8 atoms, 5×5×5 k-mesh, further k-points of its own for the field's response): 34 s on 16 vCPUs (AMD EPYC).", "pydefect, finite-size charge corrections, 15 runs: 2 to 3 s each on 4 vCPUs (AMD EPYC), summing to 35 s.", "Its runs, timed or not, include those on the perfect crystal, and any on an element, but not those behind its hull of competing phases."]}}